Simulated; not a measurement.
{"formula": "Ca3In2", "space_group": "P4_2/mnm", "property": "electric field gradients and quadrupole couplings", "method": {"name": "r²SCAN", "program": "dft", "known_error": "In our tests on 74 crystals, none a known magnet or with a U, 83 quadrupole couplings lay typically 10% from the measured ones, but small ones can be far off, and in four salts with nearly degenerate d orbitals Fe's Mössbauer splittings were mostly 1.6 to 3 times too large."}, "notes": ["The gradients are for atoms at rest. Vzz is the tensor's principal value of largest size. A coupling is the size of eQVzz/h, for the isotope's tabulated quadrupole moment Q (Stone, IAEA, INDC(NDS)-0833, 2021). A site's number counts its element's sites in the structure's order.", "Spin–orbit coupling is left out, which can move the gradients at and beside In. In our tests it moved some heavy elements' by next to nothing, and Bi's in Bi₂Se₃ by over half.", "The gradients are those of the magnetic state, whose order, uneven filling of the orbitals or slight distortion can give a site a gradient or an asymmetry that the structure's symmetry forbids. Where it makes a site's atoms differ, the largest is given. An NQR line leaves out the hyperfine field of that order, which would split it."], "caution": "Some of these results are doubtful; see the notes after them.", "structure": {"cell": {"a": 8.839, "c": 7.995}, "sites": [["Ca", "4d", 0, 0.5, 0.25], ["Ca", "4f", 0.1513, 0.1513, 0], ["Ca", "4g", 0.3033, 0.6967, 0], ["In", "8j", 0.3758, 0.3758, 0.2025]], "relaxed_in": "r²SCAN", "starting_structure": "a calculated one from the Alexandria database"}, "values": {"sites": {"Ca1": {"Vzz_1e21_V_per_m2": 2.34, "asymmetry": 0.0, "isotope": "43Ca", "quadrupole_coupling_size_MHz": 2.31, "highest_NQR_line_MHz": 0.494}, "Ca2": {"Vzz_1e21_V_per_m2": -1.07, "asymmetry": 0.41, "isotope": "43Ca", "quadrupole_coupling_size_MHz": 1.06, "highest_NQR_line_MHz": 0.223}, "Ca3": {"Vzz_1e21_V_per_m2": 1.9, "asymmetry": 0.07, "isotope": "43Ca", "quadrupole_coupling_size_MHz": 1.87, "highest_NQR_line_MHz": 0.401}, "In": {"Vzz_1e21_V_per_m2": 7.24, "asymmetry": 0.23, "Vzz_axis": "towards a neighbouring In", "isotope": "115In", "quadrupole_coupling_size_MHz": 135, "highest_NQR_line_MHz": 22.4}}}, "ground_state": {"method": "r²SCAN", "program": "dft", "energy_above_hull_meV_per_atom": 16, "magnetic_order": "ferromagnetic", "kind_of_order_is_decided_in_this_method": false}, "notes_on_the_results": {"notes": ["By Löwdin's projections, In's p orbital along the axis of Vzz holds 0.79 electrons, and the two across it 0.94 each on average. These counts move charge from anions to cations, so they compare only between sites with like neighbours, and to about 0.03 electron. In our tests an imbalance of under 0.2 electron followed the gradient poorly.", "At Ca1, Ca2 and Ca3, a coarser mesh of k-points may change the gradient by up to a quarter, or by 0.04 × 10²¹ V/m² where it is small.", "The remaining notes are on the crystal's structure and ground state.", "DFT often gives a metal weak moments that the real one lacks, so this one's may not be real."]}, "run_times": {"this_property": ["r²SCAN single point with electric field gradients, 2 runs (20 atoms, spin-polarised): 78 s (144 k-points) and 2.4 min (300 k-points) on 16 vCPUs (AMD EPYC).", "r²SCAN single point (20 atoms, 144 k-points, spin-polarised): 92 s on 16 vCPUs (AMD EPYC).", "Together these used 84 vCPU-minutes."]}}